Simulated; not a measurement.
{"formula": "Hg2ZnTe3", "space_group": "Cc", "property": "effective masses", "method": {"name": "r²SCAN+rVV10 without spin–orbit coupling or phonons, as the bare bands' conductivity masses, averaged over each edge's carriers at 300 K", "program": "The DFT code and BoltzTraP2 26.3.1"}, "notes": ["A carrier's mass is the harmonic mean over directions.", "The distance to the next band is the least at one k-point, among the states within 0.1 eV of the edge.", "A density-of-states mass gives the effective density of states at 300 K, and can lie under the conductivity mass where a band isn't parabolic.", "Spin–orbit coupling on its heavy atoms can change the masses markedly.", "The remaining notes are on the crystal's structure and ground state.", "With spin–orbit coupling a gap in r²SCAN+rVV10 is usually too narrow, so it needn't be nearer the real one than the gap without."], "caution": "Some of these results are doubtful; see the notes after them.", "values": {"electron_mass_mₑ": 0.029, "electron_masses_by_direction_mₑ": {"at 10° from a": 0.028, "across that direction": 0.03}, "electron_density_of_states_mass_mₑ": 0.024, "effective_density_of_conduction_states_at_300_K_per_cm3": 9.5e+16, "conduction_bottom_at": "Γ", "distance_to_the_next_conduction_band_eV": 0.87, "hole_mass_mₑ": 0.5, "hole_masses_by_direction_mₑ": {"at 4° from the normal to the bc plane": 0.39, "across that direction": 0.58}, "hole_density_of_states_mass_mₑ": 0.98, "effective_density_of_valence_states_at_300_K_per_cm3": 2.4e+19, "valence_top_at": "Γ", "distance_to_the_next_valence_band_eV": 0.0}, "structure": {"cell": {"a": 7.79, "b": 13.539, "c": 7.785, "beta": 109.25}, "sites": [["Hg", "4a", 0, 0.0847, 0], ["Hg", "4a", 0.0037, 0.2551, 0.4996], ["Zn", "4a", 0.0009, 0.42, 0.9984], ["Te", "4a", 0.1163, 0.4261, 0.3588], ["Te", "4a", 0.1212, 0.2603, 0.8824], ["Te", "4a", 0.1428, 0.0846, 0.3833]], "relaxed_in": "r²SCAN+rVV10", "starting_structure": "a calculated one from the Alexandria database"}, "ground_state": {"method": "r²SCAN+rVV10", "program": "dft", "energy_above_hull_meV_per_atom": 5, "magnetic_order": "none"}, "notes_on_the_results": {"notes": ["Spin–orbit coupling may invert these bands, which would make these masses false.", "The gap of these bands, 0.21 eV, is well under HSE06's with spin–orbit coupling, 0.36, so a light band's mass is probably too light.", "The remaining notes are on the crystal's structure and ground state.", "In r²SCAN+rVV10, a gap as narrow as this crystal's is often half the real one, or less."], "on_the_method": {"known_error": "Spin–orbit coupling takes much of this crystal's gap, so these masses can be far off, which our tests don't cover."}}, "run_times": {"this_property": ["r²SCAN+rVV10 single point with band energies, 6 runs (12 atoms, 4×4×4 k-mesh): from 18 s (bands at 46 k-points) to 48 s (bands at 320 k-points) on 16 vCPUs (AMD EPYC), summing to 3.8 min.", "BoltzTraP2, band interpolation and Boltzmann transport (12 atoms, 4 bands, 765 irreducible k-points): 27 s on 4 vCPUs (AMD EPYC).", "Together these used 63 vCPU-minutes."]}}